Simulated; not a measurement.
{"formula": "Sr4Fe2WMoO12", "space_group": "P-1", "property": "band gap", "method": {"name": "HSE06, without phonons or spin–orbit coupling", "program": "dft", "known_error": "In our tests on 44 magnetic insulators of 3d metals, HSE06 missed the measured gap, mostly an edge of absorption, by 0.7 eV on average, and was usually too wide."}, "notes": ["Those differ slightly, which adds to the error of any difference between the runs, and can by itself fail a check.", "HSE06 with spin–orbit coupling isn't set up here for magnets.", "Spin–orbit coupling, which is left out, may change this gap.", "An atomic sphere holds only a third to three quarters of a 4d or 5d ion's spin.", "The remaining notes are on the crystal's structure and ground state.", "The gap in r²SCAN+U may be too narrow, but a U on Mo or W can also open a gap in a crystal that is really a metal.", "r²SCAN+U can choose the wrong magnetic order, or give one to a crystal that really has none."], "caution": "Some of these results are doubtful; see the notes after them.", "values": {"band_gap_eV": 0.3, "gap_type": null, "least_direct_gap_eV": null, "band_gap_with_spin_orbit_eV": null, "sizes_of_the_largest_moments_within_atomic_spheres_μB": {"Fe": 3.91, "Mo": 0.87, "O": 0.11}}, "structure": {"cell": {"a": 5.577, "b": 5.627, "c": 9.659, "alpha": 89.69, "beta": 73.44, "gamma": 60.22}, "sites": [["Sr", "2i", 0.2462, 0.3732, 0.1329], ["Sr", "2i", 0.2526, 0.8708, 0.6183], ["Fe", "2i", 0.494, 0.7553, 0.2572], ["W", "1a", 0, 0, 0], ["Mo", "1g", 0, 0.5, 0.5], ["O", "2i", 0.2436, 0.326, 0.628], ["O", "2i", 0.2444, 0.8263, 0.119], ["O", "2i", 0.2129, 0.655, 0.8678], ["O", "2i", 0.22, 0.1288, 0.361], ["O", "2i", 0.2678, 0.1097, 0.8936], ["O", "2i", 0.2885, 0.5931, 0.3829]], "relaxed_in": "r²SCAN+U (U = 2.5 eV on Fe, 3 eV on W and 2.7 eV on Mo)", "starting_structure": "a calculated one from the Materials Project"}, "ground_state": {"method": "r²SCAN+U", "program": "dft", "energy_above_hull_meV_per_atom": 1, "band_gap_eV": 0.32, "band_gap_with_spin_orbit_eV": 0.32, "magnetic_order": "antiferromagnetic"}, "notes_on_the_results": {"notes": ["Whether the gap is direct is left open, since the calculated cell, of 40 atoms, is nearly 4 copies of a smaller one, whose bands it folds together.", "HSE06 can hold up moments and open a false gap in a compound of a 4d or 5d metal that is really a metal, as many ruthenates and molybdates are."]}, "run_times": {"this_property": ["HSE06 single point with band energies, 4 runs (40 atoms, 16 k-points, spin-polarised): from 2.0 min (bands at 8 k-points) to 2.7 min (bands at 15 k-points) on 32 vCPUs (AMD EPYC), summing to 9.5 min.", "PBEsol+U single point, 3 runs (40 atoms, 9 k-points, spin-polarised): 31 to 43 s each on 4 vCPUs (AMD EPYC), summing to 1.9 min.", "PBEsol+U search for the lowest filling of the orbitals (40 atoms, 9 k-points, spin-polarised, light settings): 4.8 min on 4 vCPUs (AMD EPYC).", "PBEsol+U single point (40 atoms, 9 k-points, spin-polarised): 83 s on 4 vCPUs (AMD EPYC).", "HSE06 single point with band energies (40 atoms, 16 k-points, bands at 5 k-points, spin-polarised): 12 min on 32 vCPUs (AMD EPYC).", "Together these used 12 vCPU-hours."]}}